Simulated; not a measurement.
{"formula": "NbIrSi", "space_group": "Pnma", "property": "surface energy and work function", "of": {"face": "(0 0 1)", "termination": "Nb, with Si at 0.35 Å beneath it as cut"}, "method": {"name": "r²SCAN on a slab", "program": "dft", "known_error": "In our r²SCAN tests, work functions were 0.2 eV too low on average and up to 0.7 (37 faces of 16 crystals), and five elements' mean surface energies within 21% of measurement; compounds' are untested."}, "notes": ["The surface stress is rough: in our test on one face of a metal, it went from 0.8 to 1.9 N/m with the mesh and the thickness.", "The cut breaks 24.6 Nb–Ir (2.91 to 2.96 Å), 16.4 Nb–Si (2.75 Å), 8.2 Ir–Si (2.41 Å) and 8.2 Nb–Nb (3.41 Å) bonds per nm², for the two new faces together.", "The slab is bare and stoichiometric. A learned potential (PET-OMat) chose its cut and starting positions, from which r²SCAN relaxed it. A reconstruction may have been missed, and no other thickness was tried.", "The values leave out spin–orbit coupling."], "values": {"surface_energy_J_per_m2": 3.01, "work_function_eV": 4.28, "tensile_surface_stress_averaged_over_directions_N_per_m": 2.9, "outer_atoms_move_out_from_slab_middle_A": {"Nb": -0.18}}, "structure": {"cell": {"a": 6.437, "b": 3.788, "c": 7.283}, "sites": [["Nb", "4c", 0.0237, 0.25, 0.1719], ["Ir", "4c", 0.1453, 0.25, 0.564], ["Si", "4c", 0.2703, 0.25, 0.8757]], "relaxed_in": "r²SCAN", "starting_structure": "a measured one from the Crystallography Open Database", "slab": {"atoms": 24, "thickness_A": 14.6, "surface_cell": {"a": 3.79, "b": 6.44, "gamma": 90.0}}}, "ground_state": {"method": "r²SCAN", "program": "dft", "energy_above_hull_meV_per_atom": 0, "magnetic_order": "none"}, "run_times": {"this_property": ["The learned potential PET-OMat, first guess at the structure, which DFT may not use (12 atoms): 12 s on 4 vCPUs (AMD EPYC).", "The learned potential PET-OMat, screening and relaxations of candidate slabs, 3 runs (at most 112 atoms): from 41 s (1 face) to 2.1 min (13 faces) on 16 vCPUs (Intel Xeon), summing to 3.6 min.", "r²SCAN relaxation in a fixed cell, 3 runs (cell with vacuum): from 37 s (24 atoms, 50 k-points, 8 steps) to 75 s (60 atoms, 20 k-points, 6 steps) on 16 vCPUs (AMD EPYC), summing to 2.6 min.", "r²SCAN single point, 6 runs: from 14 s (12 atoms, 1,215 k-points) to 79 s (60 atoms, 48 k-points, cell with vacuum) on 16 vCPUs (AMD EPYC), summing to 3.4 min.", "Together these used 2.6 vCPU-hours.", "These runs were for 3 cuts of its faces together."]}}